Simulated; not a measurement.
{"reaction": "[ZrCl₂(OH)₂(H₂O)₂] + Cl⁻ + H⁺ ⇌ [ZrCl₃(OH)(H₂O)₂] + H₂O", "what": "Exchange of hydroxide, oxide or water for Cl⁻, and a proton, to give Zr(IV) with 3 × chloride, at a net charge of 0", "ligand": {"name": "chloride", "as_a_neutral_molecule": "HCl", "SMILES_without_its_movable_protons,_and_with_its_donors_numbered": "[Cl-:1]"}, "about": "An equilibrium in water at 25 °C and infinite dilution, of the sort that decides what wet etches, cleans and polishes dissolve and keep in solution. A complex here has one central atom, and is given in its lowest form found, with whatever number of bound waters that has. Ions and ligands are crossed to fill series, so many of these species would really precipitate, polymerise or react further, or form too slowly to be seen, and none of that is considered.", "series": ["Exchange of hydroxide, oxide or water for Cl⁻, and a proton, to give M(IV) with 3 × chloride, at a net charge of 0", "Exchange of hydroxide, oxide or water for L, with a charge of −1, and a proton, to give Zr(IV) with 3 × L, at a net charge of 0", "Exchange of hydroxide, oxide or water for Cl⁻, and a proton, to give Zr(IV) with n × chloride, at a net charge of 0", "Exchange of hydroxide, oxide or water for Cl⁻, and a proton, to give Zr(IV) with 3 × chloride, at a net charge of q"], "method": {"solvent": "There are two models of the water, both inside a continuum. The fuller one gives each solute 12 explicit outer waters, beyond any that are bound to its centre. The other has no outer waters. The continuum has no hydrogen bonds, and hydrates small or highly charged ions too weakly, so without outer waters a reaction that neutralises charge is often too favourable by many powers of ten.", "structures": "The learned potential OrbMol-v2, with a cheap continuum and corrections from DFT, searched the number of bound waters, the donors, the protons' places, the shape and the conformation. The lowest forms were then relaxed in B3LYP-D4 by PySCF, in C-PCM water with SMD's radii, with def2-SVP on H to F, def2-TZVP on heavier atoms (less the main groups' f functions), and diffuse functions on N, chalcogens and halogens. They were ranked by their free energy in ωB97M-V, the main method, less 8 kJ/mol for each bound water, which is our estimate of its gain from outer waters. The lowest was given outer waters, as were any close second and any likely form with one or two more bound waters, which may last only among outer ones. The lowest of those was then taken, by that method and the potential's vibrations, or by DFT's own where those were in doubt. It's used in every method. The model with no outer waters uses the form from which that cluster was begun, which needn't be its own lowest. Except under its clusters, a species is described below as it is with no outer waters.", "outer_waters": "The learned potential searched about 250 arrangements of the outer waters on that form, and B3LYP-D4 relaxed the whole of the likeliest cluster in which the solute keeps its protons and ligands. Its vibrations are from one-sided differences of DFT's forces, less the potential's estimate of their anharmonic error. A solute X has the chemical potential of X(H₂O)₁₂, less that of (H₂O)₁₂ at a twelfth of the liquid's concentration. One minimum so stands for the liquid's many arrangements. Bound waters may come off as it relaxes, which leaves more than 12 outer ones, and those further ones are subtracted at water's own chemical potential. The solute's conformation isn't searched again among the waters, so it may keep an inner hydrogen bond that they would really open. A free ligand, or an ion with only water's ligands, usually has the mean of two or three independent searches. Any CCSD(T) value with outer waters is ωB97M-V's, plus what CCSD(T) changes in the reaction without them, in which each proton is for this counted as H₃O⁺ less H₂O. There is none if a species has another form among the waters.", "free_energies": "All methods share the terms for nuclear motion: a rigid rotor with B3LYP-D4's unscaled harmonic vibrations, from differences of its forces, with Grimme's free-rotor entropy for modes under about 100 cm⁻¹. Small imaginary wavenumbers, which waters' nearly free turns often give, count as real. The terms include the spin's multiplicity and the symmetry number, which for a complex and its clusters is that of its donors on the nearest ideal polyhedron, halved if it's chiral and its ligand isn't. A linear complex has the whole molecule's, if that is larger. Other forms, conformers and orbital degeneracy aren't counted. Solutes are at 1 mol/L, and water is the pure liquid.", "stand_ins": "So it searched again, with a closed-shell element standing in for the centre, for the outer waters of [ZrCl₂(OH)₂(H₂O)₂], and for the outer waters of [ZrCl₃(OH)(H₂O)₂]. DFT relaxed both results with the real element, and the second was taken if it was clearly lower or a new form.", "energies": "Final energies are single points by PySCF, in the def2-TZVPD basis with density fitting, in SMD's continuum of water at 25 °C, with SMD18's radii for Br and I and at least 2 Å for each metal. Elements past Kr have def2's scalar-relativistic core potentials, and there is no other relativity, no spin–orbit coupling and no counterpoise correction. The second continuum is C-PCM, with 1.2 times the van der Waals radii (1.32 Å for H, and at least 2.4 Å for metals) and no surface tensions. The values in a vacuum are on the same structures. There most ions with two or more negative charges don't bind their last electrons, which only the basis holds in. CCSD(T) is a composite estimate of its basis limit in a vacuum, with ωB97M-V's solvation energy added: Hartree–Fock in quadruple zeta, MP2's correlation extrapolated from triple and quadruple zeta (both by PySCF), and Psi4's DLPNO-CCSD(T) less its local MP2 in triple zeta, with its normal cut-offs, but for a tight one on pairs and looser ones on triples. The bases are jun-cc-pV(n+d)Z for H, B to F and Al to Cl, cc-pwCVnZ for the d block, and aug-cc-pwCVnZ less its highest diffuse shell for the heavier p block, with core potentials from Cu on. The d block's outer cores and the heavier p block's d shells are correlated, and other cores are frozen. On 14 small reactions of ours, the local approximation was 0.014 eV (0.6% of their mean size) from canonical CCSD(T) on average, and at most 0.04 eV (3%), and bound every complex a little too weakly. ", "water": "With outer waters, a water molecule's chemical potential is the step from (H₂O)₁₂ to (H₂O)₁₃, by the means of about 16 searches of each. Without them, it's that of one molecule in the continuum, at 55.34 mol/L.", "protons": "With outer waters, the proton's chemical potential is calculated, as the step from (H₂O)₁₂ to H⁺(H₂O)₁₂. Without them it isn't calculated: its hydration free energy is −1112.5 kJ/mol, which Tissandier and colleagues derived from measurements (as given by Kelly, Cramer and Truhlar, J. Phys. Chem. B 111, 408).", "properties": "Charges, spins and Wiberg's bond orders are of ωB97M-V's orbitals in SMD, in intrinsic atomic orbitals that are built on the free atoms' Hartree–Fock orbitals. The frontier levels are that calculation's too, where the lowest empty one is often a diffuse state, and the dipole is about the centre of mass.", "tests": "Of 464 species that were searched again with twice the starts, 13 came out over 14 kJ/mol lower with outer waters, which is 2.5 powers of ten in a constant, and 13 as much higher. The largest fall was 25 kJ/mol. Of 925 searches of outer waters on ions that had several, 1 ended over 25 kJ/mol above their middle one, or the lower of two. Such a stray is left out, but wouldn't be noticed in a complex with a ligand, which nearly always has only one. In 189 reactions with no outer waters, ωB97M-V/def2-QZVPPD was 2.9 kJ/mol from the main method on average (4.2% of their free energies' mean size). In 189 reactions with no outer waters, ωB97M-V by Psi4 was 0.9 kJ/mol from the main method on average (1.3% of their free energies' mean size).", "runs": "The runs below include those on rival forms, whose warnings needn't apply to the forms that are used."}, "results": [{"model": "with 12 outer waters", "equation": "[ZrCl₂(OH)₂(H₂O)₂] + Cl⁻ + H⁺ ⇌ [ZrCl₃(OH)(H₂O)₂] + H₂O", "known_error": "We found too few measured constants of this sort to check it. As a rough guide, this is the check of our binding constants. Against 553 binding constants that were measured, or follow from measured constants, ωB97M-V's values with 12 outer waters were 2.5 powers of ten off on average (50% of their mean size), with a mean error of +1.8.", "scatter": "Independent searches of one solute's outer waters scatter by about 6 kJ/mol, which here is a standard deviation of about 1.5 in the value.", "log₁₀ K of exchange": {"ωB97M-V": -0.3, "PBE0-D3(BJ)": -0.4, "r²SCAN-D4": -1.5, "CCSD(T)": 2.0}, "agreement": "The 4 methods differ in sign, and span 3.5. They share the structures and the model of the water, whose errors aren't in that spread."}, {"model": "with no outer waters", "equation": "[ZrCl₂(OH)₂(H₂O)₂] + Cl⁻ + H⁺ ⇌ [ZrCl₃(OH)(H₂O)₂] + H₂O", "known_error": "We found too few measured constants of this sort to check it. As a rough guide, this is the check of our binding constants. Against 553 binding constants that were measured, or follow from measured constants, ωB97M-V's values with no outer waters were 9.3 powers of ten off on average (185% of their mean size), with a mean error of +9.3.", "log₁₀ K of exchange": {"ωB97M-V": 3.3, "PBE0-D3(BJ)": 6.9, "r²SCAN-D4": 5.5, "LC-ωPBE-D3(BJ)": 6.7, "CCSD(T)": 7.3}, "agreement": "The 5 methods agree in sign, and span 4.0, or 121% of ωB97M-V's value. They share the structures and the model of the water, whose errors aren't in that spread.", "in_another_continuum": {"ωB97M-V in C-PCM": -0.2}}], "free_energy's_parts_kJ_per_mol": {"ωB97M-V energy in a vacuum": -1464.2, "ωB97M-V SMD solvation": 280.8, "the protons' cited hydration": 1112.5, "B3LYP-D4 nuclear motion, with spin and symmetry": 52.1, "total with no outer waters": -18.8, "ωB97M-V change to the model with outer waters": 20.8, "total with 12 outer waters": 1.9}, "species": [{"species": "[ZrCl₂(OH)₂(H₂O)₂]", "spin": "singlet", "coordination_number": 6, "shape": "distorted octahedral", "opposite_each_other": ["Cl and H₂O", "Cl and OH", "H₂O and OH"], "bonds_to_the_centre": [{"donor": "Cl", "B3LYP-D4_lengths_Å": [2.476, 2.535], "ωB97M-V_bond_orders": [0.76, 0.64]}, {"donor": "OH", "B3LYP-D4_lengths_Å": [1.945, 1.976], "ωB97M-V_bond_orders": [1.02, 0.91]}, {"donor": "H₂O", "B3LYP-D4_lengths_Å": [2.304, 2.324], "ωB97M-V_bond_orders": [0.31, 0.29]}], "ωB97M-V_charges_e": {"Zr": 1.51, "Cl, on average": -0.54, "OH, on average": -0.39, "H₂O, on average": 0.18}, "most_positive_proton": {"on": "O", "ωB97M-V_charge_e": 0.443, "B3LYP-D4_bond_length_Å": 0.972}, "ωB97M-V_levels_eV": {"highest filled": -10.283, "lowest empty": 0.486}, "ωB97M-V_dipole_D": 14.02, "ωB97M-V_SMD_solvation_energy_kJ_per_mol": -161.7, "CCSD_T1_diagnostic": 0.0155, "B3LYP-D4_zero_point_energy_kJ_per_mol": 193.7, "symmetry_number": 0.5, "searched": {"relaxations by the learned potential": 264, "constitutions ranked by DFT": 21, "forms that DFT began to relax": 6}, "its_clusters_with_outer_waters": [{"hydrogen_bonds_given_to_the_outer_waters": 6, "hydrogen_bonds_taken_from_them": 4, "ωB97M-V_charge_on_them_e": 0.24, "B3LYP-D4_bonds_to_the_centre_Å": {"Cl": [2.492, 2.552], "OH": [1.944, 2.033], "H₂O": [2.231, 2.329]}, "ωB97M-V_chemical_potential_less_that_with_no_outer_waters_kJ_per_mol": -4.7}]}, {"species": "Cl⁻", "spin": "singlet", "ωB97M-V_most_negative_donor's_charge_e": -1.0, "ωB97M-V_levels_eV": {"highest filled": -8.9, "lowest empty": 2.17}, "ωB97M-V_dipole_D": 0.0, "ωB97M-V_SMD_solvation_energy_kJ_per_mol": -269.7, "CCSD_T1_diagnostic": 0.0066, "B3LYP-D4_zero_point_energy_kJ_per_mol": 0.0, "symmetry_number": 1, "its_clusters_with_outer_waters": [{"hydrogen_bonds_given_to_the_outer_waters": 0, "hydrogen_bonds_taken_from_them": 4, "ωB97M-V_charge_on_them_e": -0.25, "ωB97M-V_chemical_potential_less_that_with_no_outer_waters_kJ_per_mol": -32.2}, {"hydrogen_bonds_given_to_the_outer_waters": 0, "hydrogen_bonds_taken_from_them": 4, "ωB97M-V_charge_on_them_e": -0.27, "ωB97M-V_chemical_potential_less_that_with_no_outer_waters_kJ_per_mol": -30.5}, {"hydrogen_bonds_given_to_the_outer_waters": 0, "hydrogen_bonds_taken_from_them": 4, "ωB97M-V_charge_on_them_e": -0.26, "ωB97M-V_chemical_potential_less_that_with_no_outer_waters_kJ_per_mol": -31.9}]}, {"species": "[ZrCl₃(OH)(H₂O)₂]", "spin": "singlet", "coordination_number": 6, "shape": "distorted octahedral", "opposite_each_other": ["Cl and Cl", "Cl and H₂O", "H₂O and OH"], "bonds_to_the_centre": [{"donor": "Cl", "B3LYP-D4_lengths_Å": [2.44, 2.474, 2.475], "ωB97M-V_bond_orders": [0.83, 0.74, 0.73]}, {"donor": "OH", "B3LYP-D4_lengths_Å": [1.907], "ωB97M-V_bond_orders": [1.13]}, {"donor": "H₂O", "B3LYP-D4_lengths_Å": [2.304, 2.312], "ωB97M-V_bond_orders": [0.31, 0.3]}], "ωB97M-V_charges_e": {"Zr": 1.39, "Cl, on average": -0.49, "H₂O, on average": 0.18, "OH": -0.29}, "most_positive_proton": {"on": "O", "ωB97M-V_charge_e": 0.444, "B3LYP-D4_bond_length_Å": 0.972}, "ωB97M-V_levels_eV": {"highest filled": -10.482, "lowest empty": 0.27}, "ωB97M-V_dipole_D": 11.14, "ωB97M-V_SMD_solvation_energy_kJ_per_mol": -119.8, "CCSD_T1_diagnostic": 0.0153, "B3LYP-D4_zero_point_energy_kJ_per_mol": 166.8, "symmetry_number": 1, "searched": {"relaxations by the learned potential": 352, "constitutions ranked by DFT": 20, "forms that DFT began to relax": 9}, "other_forms": [{"form": "[ZrCl₃(OH)(H₂O)₃]", "spin": "singlet", "shape": "capped trigonal prismatic", "donors": {"Cl": 3, "H₂O": 3, "OH": 1}, "free_energy_above_it_with_no_outer_waters_kJ_per_mol": {"ωB97M-V": 20.8, "PBE0-D3(BJ)": 26.5, "r²SCAN-D4": 21.7, "LC-ωPBE-D3(BJ)": 27.0}}], "B3LYP-D4_harmonic_wavenumbers_cm⁻¹": "50 76 87 104 120 124 132 147 160 166 180 182 266 280 295 300 306 315 328 352 530 579 676 1574 1582 3737 3741 3810 3819 3870", "B3LYP-D4_atoms_Å": "Zr 0.000 0.000 0.000; Cl -1.728 -1.770 -0.058; Cl -1.471 1.799 0.744; Cl 1.814 1.461 -0.835; O -0.791 0.339 -2.146; O 1.251 -1.625 -1.049; O 0.760 -0.433 1.695; H 1.961 -1.388 -1.670; H 1.169 -0.731 2.515; H -0.282 0.788 -2.841; H -1.409 -0.261 -2.595; H 0.822 -2.416 -1.416", "forms_compared_with_outer_waters": {"about": "Each is from its own search, and as DFT left it. Their free energies are by ωB97M-V and the learned potential's vibrations, and are unsure by about 10 kJ/mol. ", "forms": [{"form": "[ZrCl₃(OH)(H₂O)₂]", "spin": "singlet", "shape": "octahedral", "donors": {"Cl": 3, "H₂O": 2, "OH": 1}, "free_energy_kJ_per_mol": 0}, {"form": "[ZrCl₃(OH)(H₂O)₃]", "spin": "singlet", "shape": "pentagonal bipyramidal", "donors": {"Cl": 3, "H₂O": 3, "OH": 1}, "free_energy_kJ_per_mol": 14}]}, "its_clusters_with_outer_waters": [{"hydrogen_bonds_given_to_the_outer_waters": 5, "hydrogen_bonds_taken_from_them": 2, "ωB97M-V_charge_on_them_e": 0.38, "B3LYP-D4_bonds_to_the_centre_Å": {"Cl": [2.468, 2.496, 2.522], "OH": [1.928], "H₂O": [2.213, 2.278]}, "ωB97M-V_chemical_potential_less_that_with_no_outer_waters_kJ_per_mol": -17.5}], "the_first_cluster's_B3LYP-D4_atoms_Å": "Zr 0.000 0.000 0.000; Cl -2.018 -1.512 0.074; Cl -1.118 1.736 1.353; Cl 1.853 1.519 -0.699; O -0.996 0.774 -1.897; O 0.780 -1.477 -1.451; O 0.977 -0.923 1.383; H 1.705 -1.391 -1.830; H 1.442 -1.805 1.431; H -0.371 1.078 -2.619; H -1.702 0.248 -2.365; H 0.197 -1.841 -2.175; O 0.546 1.601 -3.893; H -0.087 2.239 -4.320; H 1.326 2.106 -3.619; O 3.213 -1.265 -2.448; H 3.175 -1.397 -3.435; H 3.534 -0.360 -2.310; O -2.460 3.205 -2.295; H -3.401 3.051 -2.123; H -2.011 2.395 -1.975; O 2.986 -1.584 -5.118; H 3.050 -2.509 -5.402; H 2.049 -1.322 -5.297; O -2.173 0.393 -5.813; H -2.628 0.138 -6.629; H -1.289 -0.045 -5.842; O 0.358 -0.724 -5.342; H 0.525 0.089 -4.810; H -0.006 -1.372 -4.696; O 2.081 -3.351 1.310; H 1.309 -3.772 0.868; H 2.783 -3.299 0.619; O -0.272 -4.318 0.128; H -0.808 -3.503 0.069; H -0.122 -4.573 -0.796; O -0.766 -2.375 -3.407; H -1.634 -1.906 -3.343; H -0.960 -3.321 -3.486; O -2.789 -0.587 -3.348; H -2.749 -0.220 -4.266; H -3.724 -0.653 -3.105; O 4.100 -3.104 -0.569; H 4.335 -3.931 -1.016; H 3.833 -2.489 -1.291; O -1.525 2.983 -4.922; H -1.975 3.092 -4.052; H -1.884 2.149 -5.298"}], "run_times": ["a search by a learned potential (OrbMol-v2, with a cheap continuum), with single points by B3LYP-D4 in C-PCM water in PySCF, 3 runs (3 to 21 atoms): 18 to 167 s each on 8 vCPUs (AMD EPYC, Intel Xeon).", "relaxation of the likeliest forms by B3LYP-D4 in C-PCM water, in PySCF, 3 runs (15 to 18 atoms): 179 to 414 s each on 8 vCPUs (AMD EPYC, Intel Xeon).", "a search by a learned potential (OrbMol-v2, with a cheap continuum), with single points and forces by B3LYP-D4 in C-PCM water in PySCF, 2 runs (19 to 21 atoms): 291 to 309 s each on 8 vCPUs (AMD EPYC).", "relaxation of the likeliest forms by B3LYP-D4 in C-PCM water, in PySCF (3 atoms): 17 s on 4 vCPUs (AMD EPYC).", "vibrations by B3LYP-D4 in C-PCM water, in PySCF (3 atoms): 5 s on 4 vCPUs (AMD EPYC).", "def2-TZVPD single points in PySCF, in four functionals in SMD water, and in ωB97M-V also in C-PCM and a vacuum, 11 runs (1 to 16 atoms): 9 to 479 s each on 4 vCPUs (AMD EPYC, Intel Xeon).", "vibrations by B3LYP-D4 in C-PCM water, in PySCF, 4 runs (12 to 15 atoms): 195 to 335 s each on 16 vCPUs (AMD EPYC, Intel Xeon).", "a search for forms with more bound waters by a learned potential (OrbMol-v2, with a cheap continuum), with single points by B3LYP-D4 in C-PCM water in PySCF, 2 runs (18 to 19 atoms): 53 to 68 s each on 8 vCPUs (AMD EPYC).", "a search of outer waters by a learned potential (OrbMol-v2, with a cheap continuum), 6 runs (37 to 51 atoms): 419 to 1,004 s each on 32 vCPUs (AMD EPYC, Intel Xeon).", "relaxation with outer waters by B3LYP-D4 in C-PCM water, in PySCF, 9 runs (37 to 51 atoms): 310 to 1,518 s each on 16 vCPUs (AMD EPYC, Intel Xeon).", "a search of outer waters by a learned potential (OrbMol-v2, with a cheap continuum), with a closed-shell stand-in for the centre, 3 runs (48 to 51 atoms): 797 to 1,359 s each on 32 vCPUs (AMD EPYC, Intel Xeon).", "vibrations with outer waters by B3LYP-D4 in C-PCM water, in PySCF, 7 runs (37 to 49 atoms): 642 to 1,908 s each on 32 vCPUs (AMD EPYC, Intel Xeon).", "def2-TZVPD single points in PySCF, in three functionals in SMD water, 3 runs (48 to 51 atoms): 1,028 to 1,238 s each on 16 vCPUs (AMD EPYC, Intel Xeon).", "single point by B3LYP-D4 in C-PCM water, in PySCF (1 atoms): 11 s on 4 vCPUs (AMD EPYC).", "def2-TZVPD single points in PySCF, in three functionals in SMD water, 3 runs (37 atoms): 535 to 639 s each on 8 vCPUs (AMD EPYC, Intel Xeon)."]}